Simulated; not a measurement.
{"case": "In in place of Si at the interface of TiSi(010) on Si(110)", "method": "The results below are calculated by density functional theory, and not measured. Each follows the name of its functional. The learned potential PET-MAD relaxed 278 starting structures. From its lowest, undistorted sites and displacements of the best, r²SCAN in our DFT code (PAW, 500 eV, Gaussian smearing of 0.1 eV) relaxed 28 to 0.02 eV/Å on a shifted 3×3 k-mesh, and gave the listed sites' values on 6×5. The slab has a dipole correction. Its two ends are held, at the distance that PET-MAD's relaxation or else the clean cell gave, unless r²SCAN's stress across it was over 0.3 GPa and so reset that. HSE06, also in our DFT code, ran on the whole cell at r²SCAN's structures. Its value is its difference from r²SCAN on 4×3, added to r²SCAN's. Taking that on 3×3 instead moves the energies and shifts that are given by up to 0.01 eV. For 5 of HSE06's sites our DFT code warned that a state with a gap or unpaired electrons might lie lower, which wasn't pursued. Band edges are the bulk crystal's in the same functional, placed in the cell by the potential at its atoms. For the lower density, only each region's lowest site, and any undistorted rival of a distorted one, were relaxed again by r²SCAN in a wider cell, with spin where they had it and values on 3×3. The meshes leave a change of under about 0.03 eV between the densities unresolved. A site has spin only where a moment is given. Nothing has spin–orbit coupling.", "check_against_measurements": "This method failed its check against measurements: r²SCAN missed 14 segregation and partition energies at silicides and germanides by 0.46 eV (root mean square), against 0.28 eV for guessing zero, though nearly all of those rest on one study each and about half weren't at equilibrium. Its shifts at the lowest site missed 22 measured changes in the effective barrier, mostly at unknown densities of dopant, by 0.26 eV, against 0.29 eV for guessing no change, and had the right sign for only 11 of the 15 that were 0.1 eV or more. No measurement tested the segregation energy from the semiconductor's interior, which site is lowest, the barriers themselves, or any value in HSE06 or at the lower density.", "numerical_checks": "In 24 cases at contacts, r²SCAN single points in VASP came within 0.08 eV of our DFT code's for one segregation energy each and any shift, and a finer k-mesh moved those by up to 0.04 eV. A longer search found no lower site for that energy but for a form of Se in Si that only a dense sheet can take. A slab thinner by a fifth moved four dopants' energies at one contact by up to 0.07 eV from the semiconductor's interior and 0.13 eV from the metal's.", "limits": "This is one ordered interface at 0 K, with one dopant atom in each cell. It has no steps, dislocations, vacancies, clusters or second phases, which can dominate a real sample, and nothing tests whether so much of the dopant would dissolve.", "interface": "Calculated figures here are r²SCAN's, unless another method is named. TiSi (FeB type, space group Pnma, with a = 6.51, b = 3.63 and c = 4.99 Å before straining) is laid with its (010) face on Si(110), and its [1 0 −1] direction along the semiconductor's [0 0 1]. The semiconductor has r²SCAN's own lattice, and the contact is strained to fit it, by −0.2% along that direction and −2.8% across it, with a shear strain of 3.8%. That leaves it under a mean compression of 5.2 GPa, which a relaxed film lacks. That stress raises a dopant's energy inside the contact by about 0.16 eV for each 5 Å³ that it adds, and does the opposite for one that shrinks the crystal. This orientation was picked because it fits a small cell, and needn't be the one in which a real film grows. The Si ends in a plane of 6 Si. The next plane has 2 Si, and the one over it 4 Ti and 4 Si. At the interface, 2 Si lie off the contact's own sites, and are counted with it. The bonds from the semiconductor to the contact, up to 1.2 times the sum of the covalent radii, are 7 Si–Ti of 2.59 to 3.10 Å and 6 Si–Si of 2.33 to 2.62 Å. The slab has 29 Å of the semiconductor under 16 Å of the contact. The contact's far face is held on the strained crystal's sites, and is bare. The clean slab is calculated without spin, though r²SCAN would give that face moments of up to 0.3 μB an atom. Hydrogen closes every bond of the semiconductor's far face. The learned potential PET-MAD searched over where each crystal ends and how the two lie, with single atoms of Ti and Si added or removed, and r²SCAN relaxed 10 of its lowest structures. The lowest of those was taken. Short anneals with that potential then found no lower arrangement of the same atoms. The search may have missed a lower structure, and kept only abrupt ones, so any mixing or further reaction of the two crystals is left out. The structure wasn't compared with a measured one.", "definitions": "The segregation energy is that of the cell with In on the lowest site found at the interface, less that with it on the lowest found in one side's interior, both in place of Si. It is negative where the dopant prefers the interface, which reaches from about 4.8 Å under the boundary to 4.4 Å over it. The boundary is the height at which Si, below, meets TiSi. The energies in sites count from that lowest site at the interface. Every cell is neutral and has one dopant, so in an interior too the dopants form a sheet. Its carriers can pass to the other side, 1 to 2 nm away, so that reference isn't a bulk crystal's at a set Fermi level. The shift is the doped cell's barrier for electrons less the clean cell's, from the electrostatic potential at the deep atoms of each side, so that it includes any band bending in the first 1 to 2 nm. The barrier for holes changes by as much the other way. A barrier lies between the Fermi level and a band edge of bulk Si, and is negative where the Fermi level is in that band. In was also tried in place of Ti or as an interstitial, with DFT only where the potential put that near the lowest. Sites that replace different atoms are compared at the chemical potentials that the crystals Si and TiSi set.", "warnings": ["Some of these results are doubtful; see the notes after them."], "dopant_density_in_1e14_per_cm2": 1.59, "segregation_energy_eV": {"from the interior of Si": {"r2SCAN": -1.55, "HSE06": -1.77}, "from the interior of TiSi": {"r2SCAN": -2.55, "HSE06": -2.67}}, "electron_barrier_shift_eV": {"r2SCAN": 0.04, "HSE06": 0.05}, "lowest_site_at_the_interface": {"relaxed_in": "r2SCAN", "place": "the first atomic layer of Si", "sort": "in place of Si", "height_over_the_boundary_A": -0.5, "neighbours": "2 Si at 2.57 to 2.89 Å and 2 Ti at 2.94 to 2.96 Å", "replaces_atom": 85, "largest_move_of_another_atom_A": 0.9}, "partition_energy_eV": {"inside TiSi less inside Si": {"r2SCAN": 1.0, "HSE06": 0.9}}, "barriers_eV": {"r2SCAN": {"clean": {"for electrons": 0.29, "for holes": 0.49}, "doped": {"for electrons": 0.33, "for holes": 0.45}}, "HSE06": {"clean": {"for electrons": 0.42, "for holes": 0.73}, "doped": {"for electrons": 0.47, "for holes": 0.68}}}, "at_a_lower_density_in_r2SCAN": {"dopant_density_in_1e14_per_cm2": 0.8, "segregation_energy_eV": {"from the interior of Si": -1.55, "from the interior of TiSi": -2.52}, "electron_barrier_shift_eV": 0.04, "neighbours_at_the_interface": "4 Si at 2.57 to 2.97 Å and 2 Ti at 2.99 Å"}, "sites": [{"relaxed_in": "r2SCAN", "place": "the interior of Si", "sort": "in place of Si", "height_over_the_boundary_A": -16.1, "neighbours": "4 Si at 2.53 to 2.56 Å", "replaces_atom": 45, "counts_as_the_interface": false, "energy_eV": {"r2SCAN": 1.55, "HSE06": 1.77}, "raises_the_upper_ends_levels_against_the_lowers_by_eV": {"r2SCAN": -0.53}}, {"relaxed_in": "r2SCAN", "place": "the fifth atomic layer of Si", "sort": "in place of Si", "height_over_the_boundary_A": -8.4, "neighbours": "4 Si at 2.53 to 2.55 Å", "replaces_atom": 53, "counts_as_the_interface": false, "energy_eV": {"r2SCAN": 1.43}, "raises_the_upper_ends_levels_against_the_lowers_by_eV": {"r2SCAN": -0.5}}, {"relaxed_in": "r2SCAN", "place": "the third atomic layer of Si", "sort": "in place of Si", "height_over_the_boundary_A": -4.4, "neighbours": "4 Si at 2.54 to 2.56 Å", "replaces_atom": 81, "counts_as_the_interface": true, "energy_eV": {"r2SCAN": 1.15, "HSE06": 1.29}, "electron_barrier_shift_eV": {"r2SCAN": 0.46, "HSE06": 0.63}}, {"relaxed_in": "r2SCAN", "place": "the first atomic layer of Si", "sort": "in place of Si", "height_over_the_boundary_A": -0.9, "neighbours": "5 Si at 2.54 to 2.84 Å and 1 Ti at 3.01 Å", "replaces_atom": 101, "counts_as_the_interface": true, "energy_eV": {"r2SCAN": 0.49}, "electron_barrier_shift_eV": {"r2SCAN": 0.01}}, {"relaxed_in": "r2SCAN", "place": "the first atomic layer of Si", "sort": "in place of Si", "height_over_the_boundary_A": -0.8, "neighbours": "4 Si at 2.52 to 2.79 Å and 1 Ti at 2.94 Å", "replaces_atom": 102, "counts_as_the_interface": true, "energy_eV": {"r2SCAN": 0.46}, "electron_barrier_shift_eV": {"r2SCAN": 0.05}}, {"relaxed_in": "r2SCAN", "place": "the first atomic layer of Si", "sort": "in place of Si", "height_over_the_boundary_A": -0.8, "neighbours": "4 Si at 2.51 to 2.72 Å and 1 Ti at 2.81 Å", "replaces_atom": 86, "counts_as_the_interface": true, "energy_eV": {"r2SCAN": 0.07, "HSE06": 0.09}, "electron_barrier_shift_eV": {"r2SCAN": 0.1, "HSE06": 0.12}}, {"relaxed_in": "r2SCAN", "place": "the first atomic layer of Si", "sort": "in place of Si", "height_over_the_boundary_A": -0.5, "neighbours": "2 Si at 2.57 to 2.89 Å and 2 Ti at 2.94 to 2.96 Å", "replaces_atom": 85, "largest_move_of_another_atom_A": 0.9, "counts_as_the_interface": true, "energy_eV": {"r2SCAN": 0.0, "HSE06": 0.0}, "electron_barrier_shift_eV": {"r2SCAN": 0.04, "HSE06": 0.05}}, {"relaxed_in": "r2SCAN", "place": "the interior of TiSi", "sort": "in place of Si", "height_over_the_boundary_A": 7.1, "neighbours": "2 Si at 2.54 Å and 7 Ti at 2.56 to 2.85 Å", "replaces_atom": 134, "counts_as_the_interface": false, "energy_eV": {"r2SCAN": 2.55, "HSE06": 2.67}}, {"relaxed_in": "r2SCAN", "place": "the interior of TiSi", "sort": "in place of Si", "height_over_the_boundary_A": 7.1, "neighbours": "2 Si at 2.53 to 2.54 Å and 7 Ti at 2.56 to 2.85 Å", "replaces_atom": 117, "counts_as_the_interface": false, "energy_eV": {"r2SCAN": 2.61}}], "change_in_an_electrons_potential_energy": {"about": "In r²SCAN, with the dopant on that lowest site: the median over the other atoms in slices of 4 Å, against the deep atoms of Si.", "height_over_the_boundary_A": [-30, -27, -23, -18, -13, -9, -6, -2, 2, 6, 10, 14, 16], "eV": [0.0, 0.0, 0.0, 0.0, 0.0, 0.0, 0.01, -0.01, -0.03, -0.04, -0.04, -0.04, -0.04]}, "structures": {"about": "Cartesian positions in Å, both relaxed in r²SCAN. The doped one has the lowest site at the interface, and began from PET-MAD's relaxed structure. Atoms count from 1.", "cell": [[3.8496, 5.4442, 0.0], [-7.6993, 5.4442, 0.0], [0.0, 0.0, 60.0668]], "boundary_z": 37.27, "held_atoms": [1, 2, 3, 4, 13, 14, 15, 16, 25, 26, 27, 28, 37, 38, 39, 40, 41, 42, 149, 150, 151, 152, 153, 154, 155, 156, 169, 170, 171, 172, 173, 174, 175, 176], "clean": ["Si -3.870 5.435 7.718", "Si -1.946 6.774 7.718", "Si -1.946 8.147 9.627", "Si -3.870 4.062 9.627", "Si -3.870 5.424 11.549", "Si -1.945 6.785 11.549", "Si -1.944 8.146 13.472", "Si -3.869 4.063 13.472", "Si -3.868 5.424 15.397", "Si -1.943 6.785 15.397", "Si -1.943 8.146 17.322", "Si -3.867 4.063 17.322", "Si 3.829 5.435 7.717", "Si -5.795 6.774 7.717", "Si 1.904 2.703 9.626", "Si -3.870 9.506 9.626", "Si 3.830 5.424 11.548", "Si -5.794 6.785 11.548", "Si 1.905 2.702 13.471", "Si -3.869 9.507 13.471", "Si 3.831 5.424 15.395", "Si -5.793 6.785 15.395", "Si 1.907 2.702 17.319", "Si -3.867 9.507 17.320", "Si -0.021 5.435 7.717", "Si 1.904 6.774 7.717", "Si -1.946 2.703 9.626", "Si -0.021 4.062 9.626", "Si -0.020 5.424 11.549", "Si 1.905 6.785 11.548", "Si -1.944 2.702 13.472", "Si -0.019 4.063 13.472", "Si -0.019 5.424 15.397", "Si 1.906 6.785 15.396", "Si -1.943 2.702 17.321", "Si -0.018 4.063 17.322", "H -3.870 4.567 6.501", "H -1.946 7.642 6.501", "H -3.870 10.011 6.500", "H -5.794 7.641 6.500", "H -0.020 4.567 6.501", "H -1.945 2.198 6.501", "Si -3.867 5.424 19.248", "Si -1.942 6.785 19.248", "Si -1.942 8.145 21.174", "Si -3.866 4.063 21.173", "Si -3.866 5.423 23.099", "Si -1.941 6.785 23.100", "Si -1.941 8.144 25.027", "Si -3.866 4.062 25.026", "Si -3.866 5.420 26.955", "Si -1.942 6.783 26.956", "Si -1.943 8.137 28.888", "Si -3.867 4.055 28.883", "Si 3.833 5.424 19.244", "Si -5.791 6.786 19.243", "Si 1.909 2.703 21.166", "Si -3.866 9.508 21.168", "Si 3.835 5.425 23.091", "Si -5.789 6.786 23.088", "Si 1.911 2.705 25.009", "Si -3.863 9.509 25.014", "Si 3.839 5.428 26.936", "Si -5.786 6.789 26.928", "Si 1.916 2.714 28.841", "Si -3.856 9.514 28.859", "Si -0.017 5.424 19.247", "Si 1.908 6.785 19.245", "Si -1.942 2.702 21.169", "Si -0.017 4.063 21.172", "Si -0.016 5.424 23.098", "Si 1.909 6.785 23.093", "Si -1.941 2.702 25.017", "Si -0.016 4.064 25.024", "Si -0.016 5.424 26.952", "Si 1.911 6.784 26.940", "Si -1.939 2.699 28.863", "Si -0.016 4.065 28.880", "Si -3.873 5.412 30.814", "Si -1.949 6.777 30.822", "Si -1.957 8.107 32.773", "Si -3.889 4.034 32.742", "Si -3.887 5.393 34.677", "Si -1.949 6.738 34.726", "Si -2.080 7.944 36.746", "Si -4.039 3.983 36.582", "Si -3.848 10.880 30.779", "Si -5.777 6.797 30.752", "Si 1.938 2.745 32.643", "Si -3.837 9.536 32.710", "Si 0.026 0.054 34.607", "Si -5.761 6.829 34.536", "Si 2.049 2.935 36.284", "Si -3.714 9.740 36.615", "Si -0.017 5.426 30.813", "Si 1.913 6.780 30.781", "Si -1.945 2.708 32.690", "Si -0.016 4.061 32.741", "Si -0.009 5.392 34.701", "Si 1.890 6.778 34.590", "Si -2.051 2.660 36.531", "Si -0.061 4.017 36.655", "Ti 1.283 3.524 38.951", "Ti -7.450 5.613 38.976", "Si -0.340 5.495 38.693", "Si -1.035 2.499 38.875", "Ti -1.170 4.171 40.784", "Ti 1.240 3.502 42.593", "Ti -7.474 5.580 42.590", "Ti 1.639 6.272 40.656", "Si 0.246 1.966 40.794", "Si -0.033 5.640 42.552", "Si -1.223 2.342 42.585", "Si -4.755 9.577 40.792", "Ti -1.151 4.175 44.399", "Ti 1.645 6.260 44.406", "Si 0.252 1.948 44.417", "Si -4.762 9.583 44.425", "Ti -2.688 6.306 38.860", "Ti -3.601 2.720 38.799", "Si -3.770 8.521 38.936", "Si -5.036 4.799 38.818", "Ti -5.006 6.885 40.763", "Ti -2.602 6.204 42.540", "Ti -3.651 2.860 42.541", "Ti -2.185 8.980 40.799", "Si -3.597 4.656 40.682", "Si -3.902 8.329 42.608", "Si -5.032 5.088 42.573", "Si -0.919 6.832 40.683", "Ti -5.015 6.884 44.422", "Ti -2.191 8.996 44.403", "Si -3.590 4.670 44.398", "Si -0.912 6.859 44.396", "Si -5.215 6.891 38.025", "Si 1.828 6.035 37.887", "Ti 1.243 3.489 46.245", "Ti -7.487 5.585 46.249", "Si -0.045 5.621 46.237", "Si -1.210 2.359 46.239", "Ti -1.163 4.175 48.072", "Ti 1.244 3.483 49.911", "Ti -7.496 5.581 49.913", "Ti 1.651 6.263 48.072", "Si 0.250 1.952 48.071", "Si -0.045 5.618 49.897", "Si -1.207 2.355 49.897", "Si -4.760 9.579 48.072", "Ti -1.162 4.168 51.736", "Ti 1.244 3.487 53.567", "Ti -7.494 5.583 53.567", "Ti 1.649 6.264 51.736", "Si 0.251 1.951 51.736", "Si -0.045 5.616 53.567", "Si -1.208 2.355 53.567", "Si -4.762 9.579 51.736", "Ti -2.606 6.205 46.234", "Ti -3.646 2.857 46.238", "Si -3.887 8.338 46.244", "Si -5.050 5.076 46.240", "Ti -5.014 6.892 48.073", "Ti -2.607 6.204 49.912", "Ti -3.648 2.858 49.912", "Ti -2.193 8.986 48.073", "Si -3.598 4.673 48.069", "Si -3.894 8.339 49.897", "Si -5.054 5.077 49.898", "Si -0.912 6.856 48.069", "Ti -5.011 6.890 51.736", "Ti -2.606 6.209 53.567", "Ti -3.645 2.861 53.567", "Ti -2.201 8.986 51.736", "Si -3.599 4.673 51.736", "Si -3.894 8.338 53.567", "Si -5.058 5.077 53.567", "Si -0.912 6.857 51.736"], "doped": ["Si -3.870 5.435 7.649", "Si -1.946 6.774 7.649", "Si -1.946 8.147 9.558", "Si -3.870 4.062 9.558", "Si -3.870 5.430 11.478", "Si -1.945 6.790 11.481", "Si -1.945 8.158 13.401", "Si -3.869 4.075 13.403", "Si -3.869 5.441 15.325", "Si -1.944 6.802 15.326", "Si -1.944 8.169 17.247", "Si -3.869 4.086 17.251", "Si 3.829 5.435 7.648", "Si -5.795 6.774 7.648", "Si 1.904 2.703 9.557", "Si -3.870 9.506 9.557", "Si 3.829 5.430 11.477", "Si -5.795 6.790 11.480", "Si 1.905 2.713 13.400", "Si -3.869 9.519 13.402", "Si 3.830 5.441 15.324", "Si -5.794 6.802 15.325", "Si 1.906 2.725 17.247", "Si -3.869 9.530 17.249", "Si -0.021 5.435 7.648", "Si 1.904 6.774 7.648", "Si -1.946 2.703 9.557", "Si -0.021 4.062 9.557", "Si -0.021 5.430 11.477", "Si 1.904 6.790 11.480", "Si -1.945 2.713 13.400", "Si -0.020 4.075 13.402", "Si -0.020 5.441 15.324", "Si 1.906 6.802 15.325", "Si -1.944 2.725 17.247", "Si -0.019 4.086 17.250", "H -3.870 4.567 6.432", "H -1.946 7.642 6.432", "H -3.870 10.011 6.432", "H -5.794 7.641 6.431", "H -0.020 4.567 6.432", "H -1.945 2.198 6.432", "Si -3.869 5.452 19.173", "Si -1.944 6.814 19.173", "Si -1.944 8.180 21.094", "Si -3.869 4.097 21.100", "Si -3.869 5.463 23.024", "Si -1.944 6.824 23.019", "Si -1.946 8.190 24.940", "Si -3.870 4.108 24.953", "Si -3.871 5.472 26.881", "Si -1.946 6.834 26.863", "Si -1.948 8.198 28.783", "Si -3.872 4.115 28.813", "Si 3.831 5.453 19.171", "Si -5.793 6.814 19.172", "Si 1.906 2.737 21.093", "Si -3.868 9.542 21.097", "Si 3.831 5.465 23.019", "Si -5.793 6.826 23.018", "Si 1.907 2.749 24.938", "Si -3.868 9.554 24.945", "Si 3.832 5.478 26.868", "Si -5.792 6.838 26.862", "Si 1.907 2.768 28.776", "Si -3.865 9.569 28.796", "Si -0.019 5.453 19.173", "Si 1.906 6.814 19.173", "Si -1.944 2.736 21.095", "Si -0.019 4.097 21.099", "Si -0.019 5.463 23.022", "Si 1.905 6.825 23.020", "Si -1.945 2.747 24.941", "Si -0.020 4.108 24.950", "Si -0.022 5.475 26.874", "Si 1.904 6.835 26.864", "Si -1.947 2.755 28.784", "Si -0.024 4.120 28.804", "Si -3.878 5.483 30.743", "Si -1.953 6.842 30.704", "Si -1.956 8.203 32.619", "Si -3.894 4.121 32.683", "Si -3.870 5.443 34.653", "Si -1.952 6.804 34.491", "In -1.814 7.964 36.782", "Si -3.422 4.655 36.890", "Si -3.863 10.939 30.722", "Si -5.787 6.853 30.690", "Si 1.927 2.787 32.592", "Si -3.860 9.598 32.661", "Si -0.030 0.148 34.551", "Si -5.759 6.860 34.489", "Si 1.979 2.915 36.286", "Si -4.099 10.011 36.661", "Si -0.025 5.481 30.736", "Si 1.900 6.841 30.704", "Si -1.969 2.785 32.600", "Si -0.020 4.107 32.662", "Si -0.023 5.441 34.608", "Si 1.843 6.879 34.503", "Si -2.049 2.701 36.493", "Si -0.081 4.047 36.588", "Ti 1.323 3.527 38.935", "Ti -7.421 5.599 39.040", "Si -0.312 5.515 38.655", "Si -0.984 2.497 38.828", "Ti -1.153 4.162 40.752", "Ti 1.256 3.488 42.599", "Ti -7.464 5.565 42.588", "Ti 1.672 6.240 40.607", "Si 0.270 1.972 40.793", "Si -0.006 5.627 42.539", "Si -1.208 2.328 42.572", "Si -4.731 9.543 40.792", "Ti -1.134 4.164 44.389", "Ti 1.662 6.249 44.406", "Si 0.264 1.937 44.416", "Si -4.747 9.572 44.426", "Ti -2.718 6.185 38.936", "Ti -3.539 2.775 38.830", "Si -3.732 8.484 38.887", "Si -5.054 4.757 38.873", "Ti -4.987 6.865 40.749", "Ti -2.577 6.186 42.548", "Ti -3.632 2.844 42.560", "Ti -2.181 8.938 40.824", "Si -3.597 4.617 40.735", "Si -3.891 8.305 42.611", "Si -5.024 5.075 42.586", "Si -0.879 6.818 40.674", "Ti -5.004 6.871 44.420", "Ti -2.179 8.976 44.404", "Si -3.573 4.660 44.408", "Si -0.897 6.841 44.398", "Si -5.232 6.851 38.028", "Si 1.882 6.042 37.850", "Ti 1.254 3.479 46.250", "Ti -7.477 5.577 46.252", "Si -0.033 5.611 46.237", "Si -1.198 2.352 46.236", "Ti -1.155 4.169 48.068", "Ti 1.248 3.480 49.911", "Ti -7.491 5.579 49.914", "Ti 1.661 6.257 48.071", "Si 0.257 1.947 48.073", "Si -0.041 5.614 49.898", "Si -1.202 2.353 49.896", "Si -4.751 9.573 48.073", "Ti -1.162 4.168 51.736", "Ti 1.244 3.487 53.567", "Ti -7.494 5.583 53.567", "Ti 1.649 6.264 51.736", "Si 0.251 1.951 51.736", "Si -0.045 5.616 53.567", "Si -1.208 2.355 53.567", "Si -4.762 9.579 51.736", "Ti -2.593 6.198 46.244", "Ti -3.633 2.847 46.240", "Si -3.877 8.328 46.245", "Si -5.041 5.067 46.242", "Ti -5.009 6.886 48.073", "Ti -2.601 6.202 49.913", "Ti -3.643 2.854 49.914", "Ti -2.186 8.977 48.073", "Si -3.590 4.666 48.072", "Si -3.890 8.336 49.898", "Si -5.051 5.074 49.897", "Si -0.903 6.849 48.070", "Ti -5.011 6.890 51.736", "Ti -2.606 6.209 53.567", "Ti -3.645 2.861 53.567", "Ti -2.201 8.986 51.736", "Si -3.598 4.673 51.736", "Si -3.894 8.338 53.567", "Si -5.058 5.077 53.567", "Si -0.912 6.857 51.736"]}, "notes_on_the_results": {"warnings": ["On some of the other sites r²SCAN's Fermi level reaches a band edge, which limits their shifts.", "In r²SCAN the fit leaves TiSi under a mean pressure of 5.2 GPa, which can move a misfitting dopant's energy there by tenths of an eV from a relaxed film's.", "In r²SCAN a site about halfway to the interior of Si differs from the like site there by −0.12 eV, so that reference depends on its depth or its neighbours."]}, "run_times": ["r²SCAN relaxation in our DFT code, 32 runs (176 atoms): 248 to 545 s each on 16 vCPUs (AMD EPYC, Intel Xeon).", "search of the dopant's sites with the learned potential PET-MAD (176 atoms): 477 s on 16 vCPUs (Intel Xeon).", "r²SCAN single point in our DFT code, 27 runs (2 to 176 atoms): 3 to 720 s each on 16 vCPUs (AMD EPYC).", "HSE06 single point in our DFT code, 12 runs (176 atoms): 296 to 483 s each on 32 vCPUs (AMD EPYC).", "r²SCAN relaxation in our DFT code, 5 runs (352 atoms): 322 to 547 s each on 32 vCPUs (AMD EPYC).", "r²SCAN single point in our DFT code, 5 runs (352 atoms): 238 to 578 s each on 32 vCPUs (AMD EPYC).", "r²SCAN band edges of a bulk crystal in our DFT code, 2 runs (2 atoms): 5 s each on 16 vCPUs (AMD EPYC).", "HSE06 band edges of a bulk crystal in our DFT code (2 atoms): 7 s on 16 vCPUs (AMD EPYC)."]}